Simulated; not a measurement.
{"series": "Substitutes for Ga, and its vacancy, at the perfect 60° dislocation (Ga core) in GaAs", "what_changes": "the defect", "about": "These values are gathered from the members' own records, and the series may have further members that aren't given here. A pair of members is compared in the methods that have both. The methods disagree on it if two put it in opposite orders, each by more than any stated margin, and it's otherwise too close to tell if one is within that margin. Signs are counted likewise. A percentage is null where the mean size is within the margin. Agreement between methods doesn't show that they're right.", "quantities": [{"quantity": "the binding energy at the best place found, with the Fermi level at mid-gap unless a note says otherwise, in eV (positive for attraction)", "methods_and_checks": ["Plane-wave PAW DFT, on periodic arrays of dislocations 1 to 4 nm apart. r²SCAN relaxed the structures, and the other methods are single points. This kind of calculation missed its small check against measurements. In Si, r²SCAN binds neutral O 44% and neutral B 90% more strongly than measured, and neutral Au 53% more weakly, though measurements average over sites. A weaker check of sites, mostly against images of nitride alloys, passed with 9 of 10: in eight cases in GaN, AlN and diamond (four from one experiment) r²SCAN puts the solute on the observed side of the core, as its size alone would, and in GaN it picks the dislocation that gathers more Al, but not the one that gathers more Mg. Binding energies in other hosts, and the charge levels, are unchecked."], "members": [{"member": "vacancy", "note": "Its charge is −1 at the core and −2 in the perfect crystal. Its record lists doubts.", "r²SCAN": 2.29, "HSE06": 2.53, "dielectric-dependent r²SCAN hybrid": 2.41}, {"member": "Be", "note": "Its charge is −1 at the core and −1 in the perfect crystal. Its record lists doubts.", "r²SCAN": 0.27, "HSE06": 0.3, "dielectric-dependent r²SCAN hybrid": 0.29}, {"member": "B", "r²SCAN": 0.75, "HSE06": 0.78, "dielectric-dependent r²SCAN hybrid": 0.78}, {"member": "C", "note": "Its charge is −1 at the core and +1 in the perfect crystal. The guest has left its site and is bonded to Ga, as when it changes places with a neighbour, both at the core and in the perfect crystal. Its record lists doubts.", "r²SCAN": 2.84, "HSE06": 2.85, "dielectric-dependent r²SCAN hybrid": 2.95}, {"member": "Mg", "note": "Its charge is −1 at the core and −1 in the perfect crystal. Its record lists doubts.", "r²SCAN": 0.68, "HSE06": 0.7, "dielectric-dependent r²SCAN hybrid": 0.7}, {"member": "Al", "note": "Its record lists doubts.", "r²SCAN": 0.02, "HSE06": 0.02, "dielectric-dependent r²SCAN hybrid": 0.02}, {"member": "Si", "note": "Its charge is −1 at the core and +1 in the perfect crystal. Its record lists doubts.", "r²SCAN": 0.48, "HSE06": 0.43, "dielectric-dependent r²SCAN hybrid": 0.49}, {"member": "P", "note": "Its charge is 0 at the core and +1 in the perfect crystal. The guest has left its site and is bonded to Ga, as when it changes places with a neighbour, both at the core and in the perfect crystal.", "r²SCAN": 2.53, "HSE06": 2.61, "dielectric-dependent r²SCAN hybrid": 2.62}, {"member": "Ti", "r²SCAN": 0.52, "HSE06": 0.53, "dielectric-dependent r²SCAN hybrid": 0.53}, {"member": "Cr", "note": "Its charge is −1 at the core and −1 in the perfect crystal. Its record lists doubts.", "r²SCAN": 0.87, "HSE06": 0.89, "dielectric-dependent r²SCAN hybrid": 0.87}, {"member": "Mn", "note": "Its charge is −1 at the core and −1 in the perfect crystal. Its record lists doubts.", "r²SCAN": 0.57, "HSE06": 0.64, "dielectric-dependent r²SCAN hybrid": 0.62}, {"member": "Fe", "note": "Its charge is −1 at the core and −1 in the perfect crystal. Its record lists doubts.", "r²SCAN": 0.45, "HSE06": 0.53, "dielectric-dependent r²SCAN hybrid": 0.49}, {"member": "Ni", "note": "Its charge is −1 at the core and −1 in the perfect crystal. Its record lists doubts.", "r²SCAN": 0.56, "HSE06": 0.59, "dielectric-dependent r²SCAN hybrid": 0.57}, {"member": "Cu", "note": "Its charge is 0 at the core and −2 in the perfect crystal.", "r²SCAN": 0.65, "HSE06": 0.82, "dielectric-dependent r²SCAN hybrid": 0.66}, {"member": "Zn", "note": "Its charge is −1 at the core and −1 in the perfect crystal. Its record lists doubts.", "r²SCAN": 0.32, "HSE06": 0.37, "dielectric-dependent r²SCAN hybrid": 0.34}, {"member": "Ge", "note": "Its charge is −1 at the core and +1 in the perfect crystal. Its record lists doubts.", "r²SCAN": 0.7, "HSE06": 0.63, "dielectric-dependent r²SCAN hybrid": 0.71}, {"member": "As", "note": "Its charge is 0 at the core and +1 in the perfect crystal.", "r²SCAN": 2.31, "HSE06": 2.39, "dielectric-dependent r²SCAN hybrid": 2.4}, {"member": "Cd", "note": "Its charge is −1 at the core and −1 in the perfect crystal. Its record lists doubts.", "r²SCAN": 0.69, "HSE06": 0.71, "dielectric-dependent r²SCAN hybrid": 0.71}, {"member": "Sn", "note": "Its charge is −1 at the core and +1 in the perfect crystal. Its record lists doubts.", "r²SCAN": 0.39, "HSE06": 0.35, "dielectric-dependent r²SCAN hybrid": 0.39}, {"member": "Au", "note": "Its charge is −2 at the core and −1 in the perfect crystal. Its record lists doubts.", "r²SCAN": 1.56, "HSE06": 1.58, "dielectric-dependent r²SCAN hybrid": 1.6}], "agreement": {"margin": 0.03, "all methods": {"on_each_member's_sign": {"agree": 19, "disagree": 0, "too_close_to_tell": 1}, "on_each_pair's_order": {"agree": 177, "disagree": 4, "too_close_to_tell": 9}}, "HSE06 against r²SCAN": {"on_each_member's_sign": {"agree": 19, "disagree": 0, "too_close_to_tell": 1}, "on_each_pair's_order": {"agree": 177, "disagree": 3, "too_close_to_tell": 10}, "mean_difference": 0.04, "mean_absolute_difference_as_percent_of_the_mean_size": 5.8, "mean_absolute_difference_in_changes_between_members_as_percent_of_their_mean_size": 8.5}, "dielectric-dependent r²SCAN hybrid against r²SCAN": {"on_each_member's_sign": {"agree": 19, "disagree": 0, "too_close_to_tell": 1}, "on_each_pair's_order": {"agree": 183, "disagree": 0, "too_close_to_tell": 7}, "mean_difference": 0.035, "mean_absolute_difference_as_percent_of_the_mean_size": 3.6, "mean_absolute_difference_in_changes_between_members_as_percent_of_their_mean_size": 4.6}}}]}